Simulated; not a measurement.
{"material": "Al(111) on KCl(110) (rock salt structure)", "family": "metal films on oxides and halides", "design": {"metal": "Al(111)", "substrate": "KCl(110)"}, "interface": "Al(111) on KCl(110) (rock salt structure)", "metal_structure": "fcc", "model": "A clean film on a clean face, at 0 K. It is strained to a common cell with at least six of its atoms to a layer, and never to a smaller one or a multiple of that, even where the two lattices match, so it usually meets the face at many different sites. The work of adhesion is the work to part them, or twice the metal's surface energy if that is less. The contact angle follows from it by the Young–Dupré equation.", "method": "r²SCAN+rVV10 with PAW at 450 eV, in the DFT code. The learned potential PET-MAD searched for the face's reconstruction and the film's placing, and DFT relaxed the lowest that it found, with the ceramic's lower half held and the film's outer layers rigid. There is no dipole correction. Each material's crystal and surface energy, and an insulator's band edges, were calculated once beforehand, and aren't among this design's timed runs.", "check_against_measurements": {"summary": "The work of adhesion was compared with published wetting, mostly read at second hand (Harding 1970, Ogino 1973, Li 1992, Gladkikh 2015, and others). Nearly all is of liquid drops, whose works were divided by 0.78, the median ratio of the liquids' measured tensions to the calculated surface energies. On 46 pairs, changes were 0.73 J/m² off, against 0.84 for predicting none, but changes of substrate alone were no better than predicting none, and Fe, Co and Ni on silica came out about 1 J/m² too low. So the least change is supported only for a change of metal. A single contact angle, fitted to all pairs, does better, at 0.60. Pairs that reacted in the laboratory were left out, though some are allowed here, such as Ti on MgO. The angle was not scored, and the height and the barrier are unchecked. Three pairs that were found later, on Y₂O₃ and BaTiO₃, were missed by 0.4 to 0.6 J/m², and leave those figures nearly as they are. Only 16 of the listed crystals were compared, so the rest are unchecked, as are films of Sb, Bi and compounds.", "properties": {"work of adhesion": {"bar": "missed, with an error in a change of 0.73 J/m² where at most 0.45 was allowed, and 73% of signs right where 80% were needed", "least_change_taken_as_resolved": "0.8 J/m²"}}, "failed": {"a work of adhesion's change between two substrates": "an error in a change of 0.68 J/m², against a bar of 0.45 and 0.60 for predicting no change"}}, "work_of_adhesion_J_per_m2": 0.29, "work_to_part_J_per_m2": 0.29, "work_to_part_before_sides_relax_J_per_m2": 0.41, "work_to_part_by_PET_MAD_J_per_m2": 0.2, "given_back_as_sides_relax_J_per_m2": {"film": 0.07, "ceramic": 0.04}, "contact_angle_degrees": 136, "metal_surface_energy_J_per_m2": 1.03, "ceramic_surface_energy_mean_of_both_faces_J_per_m2": 0.36, "first_layer_above_highest_ceramic_atom_angstrom": 2.93, "first_layer_to_nearest_ceramic_atom": {"Al–K": {"least_angstrom": 3.49, "mean_angstrom": 3.94, "film_atoms": 16, "film_atoms_near_the_least": 8, "near_means_within_angstrom": 0.35}, "Al–Cl": {"least_angstrom": 2.46, "mean_angstrom": 3.8, "film_atoms": 16, "film_atoms_near_the_least": 2, "near_means_within_angstrom": 0.35}}, "in_the_top_angstrom_of_a_cell_of_the_bare_face": "1 Cl and 1 K", "area_angstrom2": 110.0, "film_principal_strains": [0.0262, -0.0282], "angle_as_laid_between_film_shortest_in_plane_bond_and_face_shortest_repeat_degrees": 15.8, "k_mesh": [4, 2, 1], "electron_barrier_with_HSE06_edges_eV": 2.32, "ceramic_HSE06_gap_on_its_mesh_eV": 6.6, "barrier_range_over_the_middle_atoms_eV": 0.42, "barrier_definition": "The bulk's HSE06 conduction edge, lined up on the electrostatic potential at the slab's middle atoms, less the slab's r²SCAN+rVV10 Fermi level. The range is the span of those atoms' line-ups. That span is between single sites of a thin, relaxed slab, and isn't the mean's error. In 173 test designs the innermost atoms alone moved the mean by at most about 0.25 eV.", "bulk_HSE06_and_r2SCAN_edges_seconds_on_16_CPUs": 6, "structure_relaxed_by_PET_MAD": {"cell_angstrom": [[4.409, 6.235, 0.0], [-13.227, 6.235, 0.0], [0.0, 0.0, 27.897]], "elements": ["K", "K", "K", "K", "Cl", "Cl", "Cl", "Cl", "K", "K", "K", "K", "Cl", "Cl", "Cl", "Cl", "K", "K", "K", "K", "Cl", "Cl", "Cl", "Cl", "K", "K", "K", "K", "Cl", "Cl", "Cl", "Cl", "Al", "Al", "Al", "Al", "Al", "Al", "Al", "Al", "Al", "Al", "Al", "Al", "Al", "Al", "Al", "Al", "Al", "Al", "Al", "Al", "Al", "Al", "Al", "Al", "Al", "Al", "Al", "Al", "Al", "Al", "Al", "Al", "Al", "Al", "Al", "Al", "Al", "Al", "Al", "Al", "Al", "Al", "Al", "Al", "Al", "Al", "Al", "Al", "Al", "Al", "Al", "Al", "Al", "Al", "Al", "Al", "Al", "Al", "Al", "Al", "Al", "Al", "Al", "Al"], "positions_angstrom": [[-6.615, 9.35, 5.544], [-2.206, 9.35, 5.544], [-11.024, 9.35, 5.544], [-2.206, 3.114, 5.544], [-6.611, 6.231, 5.5], [-2.202, 6.231, 5.5], [-11.02, 6.231, 5.5], [2.207, 6.231, 5.5], [-8.818, 6.235, 7.645], [-4.409, 6.235, 7.645], [0.0, 0.0, 7.645], [0.0, 6.235, 7.645], [-8.818, 9.353, 7.645], [-4.409, 9.353, 7.645], [-0.0, 3.118, 7.645], [-4.409, 3.118, 7.645], [-6.641, 9.352, 9.904], [-6.64, 3.112, 9.927], [2.265, 3.134, 9.886], [-2.182, 3.13, 9.91], [-6.635, 6.226, 9.948], [-2.204, 6.236, 9.955], [-11.025, 6.242, 9.931], [2.22, 6.26, 9.942], [-8.85, 6.36, 12.128], [-4.422, 6.115, 12.128], [-13.21, 6.155, 12.128], [0.02, 6.356, 12.136], [-8.803, 9.382, 11.995], [-4.659, 9.301, 12.388], [0.431, 3.173, 12.417], [-4.403, 3.12, 11.922], [-4.102, 11.898, 15.538], [-0.433, 15.452, 14.78], [-1.29, 12.732, 15.49], [-6.076, 13.853, 15.47], [-6.816, 11.059, 15.488], [-3.223, 14.63, 15.448], [-8.769, 13.028, 15.55], [-5.244, 16.527, 15.432], [-10.713, 14.959, 15.517], [-7.166, 18.428, 15.46], [-8.042, 15.724, 14.79], [-12.655, 16.934, 15.513], [-13.461, 14.209, 15.511], [-9.909, 17.675, 15.505], [-15.402, 16.201, 15.511], [-11.803, 19.716, 15.488], [-2.899, 13.055, 17.78], [-3.755, 10.288, 17.788], [-0.148, 13.832, 17.781], [-4.85, 14.977, 17.767], [-5.672, 12.245, 17.788], [-2.067, 15.749, 17.778], [-7.594, 14.214, 17.786], [-8.428, 11.447, 17.802], [-9.508, 16.135, 17.787], [-10.354, 13.407, 17.791], [-6.787, 16.906, 17.767], [-11.462, 18.09, 17.799], [-12.283, 15.359, 17.817], [-8.7, 18.859, 17.784], [-14.216, 17.324, 17.809], [-15.04, 14.588, 17.798], [-1.75, 14.167, 20.094], [-2.577, 11.439, 20.094], [-3.404, 8.711, 20.094], [-3.679, 16.115, 20.094], [-4.506, 13.388, 20.094], [-5.333, 10.66, 20.094], [-6.435, 15.336, 20.094], [-7.262, 12.608, 20.094], [-8.364, 17.284, 20.094], [-9.191, 14.557, 20.094], [-10.017, 11.829, 20.094], [-10.293, 19.233, 20.094], [-11.12, 16.505, 20.094], [-11.946, 13.777, 20.094], [-13.048, 18.454, 20.094], [-13.875, 15.726, 20.094], [-4.139, 11.829, 22.397], [-0.556, 15.336, 22.397], [-1.383, 12.608, 22.397], [-6.068, 13.777, 22.397], [-6.894, 11.049, 22.397], [-3.312, 14.557, 22.397], [-8.823, 12.998, 22.397], [-5.241, 16.505, 22.397], [-10.752, 14.946, 22.397], [-7.17, 18.454, 22.397], [-7.996, 15.726, 22.397], [-12.681, 16.895, 22.397], [-13.508, 14.167, 22.397], [-9.925, 17.674, 22.397], [-15.436, 16.115, 22.397], [-11.854, 19.623, 22.397]]}, "structure_relaxed_by_DFT": {"cell_angstrom": [[4.409, 6.235, 0.0], [-13.227, 6.235, 0.0], [0.0, 0.0, 27.897]], "elements": ["K", "K", "K", "K", "Cl", "Cl", "Cl", "Cl", "K", "K", "K", "K", "Cl", "Cl", "Cl", "Cl", "K", "K", "K", "K", "Cl", "Cl", "Cl", "Cl", "K", "K", "K", "K", "Cl", "Cl", "Cl", "Cl", "Al", "Al", "Al", "Al", "Al", "Al", "Al", "Al", "Al", "Al", "Al", "Al", "Al", "Al", "Al", "Al", "Al", "Al", "Al", "Al", "Al", "Al", "Al", "Al", "Al", "Al", "Al", "Al", "Al", "Al", "Al", "Al", "Al", "Al", "Al", "Al", "Al", "Al", "Al", "Al", "Al", "Al", "Al", "Al", "Al", "Al", "Al", "Al", "Al", "Al", "Al", "Al", "Al", "Al", "Al", "Al", "Al", "Al", "Al", "Al", "Al", "Al", "Al", "Al"], "positions_angstrom": [[-6.615, 9.35, 5.544], [-2.206, 9.35, 5.544], [-11.024, 9.35, 5.544], [-2.206, 3.114, 5.544], [-6.611, 6.231, 5.5], [-2.202, 6.231, 5.5], [-11.02, 6.231, 5.5], [2.207, 6.231, 5.5], [-8.818, 6.235, 7.645], [-4.409, 6.235, 7.645], [0.0, 0.0, 7.645], [0.0, 6.235, 7.645], [-8.818, 9.353, 7.645], [-4.409, 9.353, 7.645], [0.0, 3.118, 7.645], [-4.409, 3.118, 7.645], [-6.613, 9.348, 9.905], [-6.643, 3.109, 9.949], [2.247, 3.131, 9.897], [-2.161, 3.124, 9.93], [-6.626, 6.217, 9.946], [-2.194, 6.231, 9.955], [-11.02, 6.24, 9.929], [2.227, 6.26, 9.946], [-8.839, 6.341, 12.103], [-4.412, 6.128, 12.095], [-13.202, 6.151, 12.111], [0.022, 6.331, 12.108], [-8.789, 9.366, 11.946], [-4.629, 9.304, 12.422], [0.412, 3.166, 12.456], [-4.389, 3.112, 11.934], [-4.09, 11.877, 15.516], [-0.472, 15.408, 14.866], [-1.331, 12.689, 15.453], [-6.039, 13.845, 15.439], [-6.827, 11.088, 15.431], [-3.251, 14.619, 15.414], [-8.764, 13.056, 15.534], [-5.218, 16.545, 15.416], [-10.716, 14.98, 15.464], [-7.126, 18.484, 15.425], [-7.996, 15.755, 14.876], [-12.628, 16.951, 15.471], [-13.453, 14.23, 15.482], [-9.876, 17.718, 15.47], [-15.374, 16.181, 15.459], [-11.801, 19.694, 15.45], [-2.919, 13.03, 17.764], [-3.775, 10.26, 17.755], [-0.173, 13.818, 17.747], [-4.856, 14.965, 17.764], [-5.689, 12.232, 17.764], [-2.077, 15.74, 17.741], [-7.603, 14.207, 17.765], [-8.442, 11.438, 17.782], [-9.522, 16.118, 17.755], [-10.377, 13.394, 17.772], [-6.813, 16.886, 17.725], [-11.478, 18.077, 17.771], [-12.296, 15.351, 17.791], [-8.712, 18.849, 17.77], [-14.231, 17.308, 17.782], [-15.054, 14.573, 17.779], [-1.754, 14.173, 20.084], [-2.581, 11.445, 20.084], [-3.407, 8.717, 20.084], [-3.683, 16.122, 20.084], [-4.51, 13.394, 20.084], [-5.336, 10.666, 20.084], [-6.438, 15.342, 20.084], [-7.265, 12.614, 20.084], [-8.367, 17.291, 20.084], [-9.194, 14.563, 20.084], [-10.021, 11.835, 20.084], [-10.296, 19.239, 20.084], [-11.123, 16.511, 20.084], [-11.95, 13.783, 20.084], [-13.052, 18.46, 20.084], [-13.878, 15.732, 20.084], [-4.142, 11.835, 22.388], [-0.56, 15.342, 22.388], [-1.387, 12.614, 22.388], [-6.071, 13.783, 22.388], [-6.898, 11.055, 22.388], [-3.316, 14.563, 22.388], [-8.827, 13.004, 22.388], [-5.244, 16.511, 22.388], [-10.756, 14.952, 22.388], [-7.173, 18.46, 22.388], [-8.0, 15.732, 22.388], [-12.684, 16.901, 22.388], [-13.511, 14.173, 22.388], [-9.929, 17.68, 22.388], [-15.44, 16.122, 22.388], [-11.858, 19.629, 22.388]]}, "notes_on_the_results": {"warnings": ["The ceramic's top, from which the height is taken, is at its highest Cl, and 0.40 Å above the bare face's. Of the atoms in its outer 1 Å, 2 of 4 Cl have risen by 0.42 to 0.43 Å, 4 of 4 K have risen by 0.11 to 0.12 Å and 2 of 4 Cl have sunk by 0.11 to 0.13 Å."]}, "run_times": ["search of a film's placings with PET-MAD (96 atoms): 97 s on 16 vCPUs (AMD EPYC).", "r²SCAN+rVV10 relaxation of a slab, 5 runs (32 to 96 atoms): 23 to 105 s each on 16 vCPUs (AMD EPYC).", "r²SCAN+rVV10 levels of a slab (96 atoms): 25 s on 16 vCPUs (AMD EPYC)."]}